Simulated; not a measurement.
{"formula": "Sr4Mn3O10", "space_group": "Cmce", "property": "altermagnetism and spin splitting", "method": {"name": "r²SCAN+U (U = 1.7 eV on Mn)", "program": "dft", "known_error": "Its classing of a given order agreed with a second analysis for all 137 antiferromagnets in our tests, and r²SCAN overstated the largest splitting by 40% in the one metal that we set against photoemission (Yang et al., arXiv:2405.12575)."}, "notes": ["These values belong to the calculated collinear order, which may well not be the real one, and another order would have others.", "In the calculated order, spins are opposed in all of the Mn1–Mn2 pairs at 2.50 Å. An element's sites are numbered as they come in the structure. The real crystal's pattern can be another.", "A mean splitting is over a k-mesh with points where symmetry allows no splitting, which in our tests made it typically 5% too low, and can hide most of a small one.", "The remaining notes are on the crystal's structure and ground state.", "In our tests on oxides, the gap in r²SCAN with a U missed measured ones by 0.5 eV on average, and was about as often too wide as too narrow.", "r²SCAN+U can choose the wrong magnetic order, or give one to a crystal that really has none."], "caution": "The crystal's structure or ground state is in some doubt; see the notes after the results.", "structure": {"cell": {"a": 5.477, "b": 12.416, "c": 12.588}, "sites": [["Sr", "8f", 0, 0.0319, 0.358], ["Sr", "8f", 0, 0.2389, 0.1144], ["Mn", "4a", 0, 0, 0], ["Mn", "8f", 0, 0.1297, 0.8477], ["O", "8e", 0.25, 0.3825, 0.25], ["O", "8f", 0, 0.0364, 0.1461], ["O", "8f", 0, 0.2258, 0.3457], ["O", "16g", 0.2285, 0.1087, 0.9634]], "relaxed_in": "r²SCAN+U (U = 1.7 eV on Mn)", "starting_structure": "a measured one from the Crystallography Open Database"}, "values": {"is_altermagnet": true, "largest_spin_moment_within_a_sphere_μB": 2.53, "wave_type": "d", "mean_splitting_in_the_top_1_eV_of_filled_states_eV": 0.006, "mean_splitting_in_the_bottom_1_eV_of_empty_states_eV": 0.003, "largest_splitting_in_those_filled_states_eV": 0.065, "is_clearly_below_other_sorts_of_order": false, "best_other_order_less_best_altermagnet_meV_per_magnetic_atom": null}, "ground_state": {"method": "r²SCAN+U", "program": "dft", "energy_above_hull_meV_per_atom": 4, "magnetic_order": "antiferromagnetic"}, "notes_on_the_results": {"notes": ["It is an altermagnet, of d-wave type. No translation or inversion takes one spin's atoms to the other's, but a twofold rotation does. So the two spins' bands are split, with a sign that changes across two surfaces through Γ. Of the orders that were searched, the best that isn't an altermagnet came out no higher than it. That compares the best order of each sort on the structure and k-points of the search's rougher runs, and so leaves out what each gains by relaxing.", "The splittings leave out spin–orbit coupling, and are between each band and the same band of the other spin at its k-point. The largest splitting found in the top 1 eV of the filled states is 0.065 eV, between −1.01 and −0.95 eV from the valence top, at a point near k = (0.17, 0.5, 0.22). Bands are paired in order of energy, which understates a splitting where they cross. Here k is in the reciprocal axes of the conventional cell.", "The remaining notes are on the crystal's structure and ground state.", "In rougher runs, whose k-points may differ, another magnetic order has nearly the lowest one's energy, and a gap in r²SCAN+U that is about 0.5 eV narrower."]}}